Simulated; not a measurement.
{"material": "amorphous Ga₀.₉Zr₀.₁O₁.₅₅ on 4H-SiC", "family": "amorphous insulators on GaN and silicon carbide", "design": {"channel": "4H-SiC", "host": "Ga", "guest": "Zr", "share": 0.1, "nitrogen": 0}, "what": "one cell of amorphous Ga₀.₉Zr₀.₁O₁.₅₅", "formula": "Ga42Zr5O73", "method": "Quenched from the melt with the learned potential PET-MAD, which also gave the vibrations, and relaxed with its cell in r²SCAN (our DFT code). The gap with vibrations is from one snapshot, so its difference from the gap at rest is noisy. A gap is at Γ. It passes over one filled level for every 20 anions, and up to as many empty ones that are spread over fewer than ten atoms. The optical permittivity is from r²SCAN in VASP.", "check_against_measurements": {"summary": "Barriers for holes were compared with 18 photoemission values from three groups, mostly of simple oxides on GaN. A change of insulator within one group's values was 0.63 eV off, against 1.03 eV for predicting no change, but among the metal oxides alone it was hardly better than predicting no change. Barriers for electrons failed the same check (1.6 eV off, no better than no change), and oxynitrides, the interface's own dipole and the other properties are unchecked.", "properties": {"barrier for holes": {"bar": "missed, with an error in a change of 0.63 eV, where 0.5 was allowed and predicting no change gives 1.03", "least_change_taken_as_resolved": "0.65 eV"}}, "failed": {"barrier for electrons": "an error in a change of 1.63 eV, against a bar of 0.50 and 1.60 for predicting no change"}}, "known_limit": "Against 12 measured cases on GaN and SiC, ten of this method's conduction edges were within about 0.8 eV, as often high as low. MgO's was about 3 eV too low, and that of an oxide of Al and Ti 1.5 eV too high. So a change in the barrier for electrons between insulators was no better than predicting none.", "caveats": ["By our own rule, a cell is partly crystallised if its cations' strongest Bragg peak is over half a perfect crystal's. Glassy ones have 0.15 to 0.4 of it, and some lie between.", "The hybrid's gaps of these glasses can miss those of real films by about 2 eV either way. Silica's is 9.9 eV against a measured 8.9 (Afanas'ev and Stesmans, 2000), and MgO's barriers on GaN are 2.3 eV for holes and 0.1 for electrons, against a measured 1.2 and 2.8 (Supardan and colleagues, 2019)."], "quench_ps": 14.1, "partly_crystallised": false, "density_g_cm3": 4.909, "optical_permittivity_zz": 3.389, "gap_ev": {"r2scan": 2.71, "hse06": 3.856, "dielectric_dependent_pbe0": 5.044, "dielectric_dependent_pbe0_with_vibrations": 4.758}, "cations": {"Ga": {"anions_around": 4.405, "median_bond_angstrom": 1.874}, "Zr": {"anions_around": 6.6, "median_bond_angstrom": 2.14}}, "largest_force_left_ev_angstrom": 0.022, "structure_from_learned_potential": {"lattice_angstrom": [[11.622, 0.0, 0.0], [0.0, 11.622, 0.0], [0.0, 0.0, 11.622]], "sites_fractional": [["O", 0.6974, 0.7003, 0.0152], ["O", 0.4423, 0.0657, 0.8909], ["O", 0.619, 0.2574, 0.9446], ["O", 0.6668, 0.6035, 0.5629], ["Ga", 0.032, 0.0561, 0.2559], ["O", 0.5299, 0.6545, 0.877], ["Ga", 0.2297, 0.2254, 0.3611], ["O", 0.4575, 0.6973, 0.1328], ["Ga", 0.2855, 0.6645, 0.1489], ["O", 0.4332, 0.6831, 0.6441], ["O", 0.3369, 0.121, 0.3018], ["O", 0.6157, 0.4919, 0.0811], ["Ga", 0.9273, 0.2945, 0.8115], ["O", 0.707, 0.9841, 0.3316], ["Ga", 0.649, 0.0683, 0.2003], ["O", 0.9986, 0.4291, 0.3464], ["Ga", 0.6621, 0.755, 0.8651], ["Ga", 0.9434, 0.8821, 0.825], ["Ga", 0.1853, 0.1914, 0.8556], ["Ga", 0.97, 0.9067, 0.5055], ["Ga", 0.6443, 0.5892, 0.4105], ["O", 0.8336, 0.8182, 0.4661], ["Ga", 0.9707, 0.2798, 0.3354], ["Ga", 0.7806, 0.518, 0.7079], ["O", 0.0853, 0.8742, 0.8954], ["Ga", 0.4587, 0.2166, 0.3637], ["Ga", 0.8614, 0.9477, 0.0725], ["O", 0.2131, 0.3418, 0.2458], ["Ga", 0.4098, 0.3392, 0.7483], ["O", 0.8999, 0.2808, 0.9614], ["O", 0.3377, 0.9337, 0.1229], ["Ga", 0.0004, 0.6858, 0.6259], ["O", 0.6608, 0.7151, 0.3084], ["O", 0.0848, 0.1735, 0.3837], ["O", 0.4887, 0.0898, 0.4712], ["O", 0.3345, 0.2836, 0.4681], ["Ga", 0.5562, 0.6342, 0.0331], ["Ga", 0.4383, 0.5847, 0.7625], ["O", 0.5991, 0.1931, 0.2794], ["O", 0.22, 0.0855, 0.7394], ["O", 0.5217, 0.2338, 0.7087], ["O", 0.4519, 0.441, 0.8701], ["Ga", 0.7534, 0.4749, 0.1715], ["Ga", 0.8186, 0.0825, 0.4382], ["O", 0.2469, 0.5133, 0.426], ["O", 0.3358, 0.8763, 0.4848], ["O", 0.0067, 0.9908, 0.0998], ["O", 0.5946, 0.8382, 0.5241], ["O", 0.1104, 0.4771, 0.9629], ["O", 0.9094, 0.055, 0.5709], ["O", 0.6827, 0.0924, 0.7939], ["Ga", 0.1426, 0.4752, 0.3175], ["Zr", 0.2076, 0.7487, 0.8595], ["O", 0.9774, 0.6565, 0.972], ["O", 0.3144, 0.8882, 0.9107], ["O", 0.4322, 0.2956, 0.0612], ["O", 0.9308, 0.9873, 0.3593], ["O", 0.4458, 0.3738, 0.3004], ["O", 0.9199, 0.8228, 0.6764], ["Zr", 0.3955, 0.4571, 0.4647], ["Ga", 0.4503, 0.8252, 0.5954], ["Ga", 0.6917, 0.3104, 0.3429], ["Zr", 0.7439, 0.7517, 0.6135], ["O", 0.4038, 0.4578, 0.647], ["Ga", 0.4455, 0.9322, 0.0081], ["O", 0.4974, 0.8952, 0.3085], ["Ga", 0.8578, 0.221, 0.0933], ["O", 0.8768, 0.5654, 0.1369], ["O", 0.1609, 0.9652, 0.2427], ["O", 0.7602, 0.663, 0.7747], ["O", 0.9191, 0.4529, 0.7824], ["O", 0.1929, 0.1036, 0.9834], ["O", 0.0608, 0.2277, 0.7564], ["O", 0.5807, 0.3119, 0.4689], ["Zr", 0.3215, 0.9339, 0.3001], ["O", 0.1397, 0.5856, 0.2018], ["Ga", 0.0605, 0.0784, 0.6803], ["Ga", 0.2762, 0.4635, 0.9329], ["Ga", 0.8466, 0.7089, 0.0524], ["Ga", 0.5463, 0.3905, 0.9855], ["O", 0.7077, 0.4708, 0.3262], ["O", 0.6727, 0.4227, 0.7686], ["O", 0.3282, 0.5056, 0.0821], ["Ga", 0.8061, 0.0829, 0.6927], ["Ga", 0.5783, 0.9764, 0.7997], ["O", 0.2488, 0.8382, 0.7103], ["Ga", 0.6699, 0.2651, 0.7896], ["O", 0.5343, 0.047, 0.0982], ["Ga", 0.4983, 0.1641, 0.9997], ["O", 0.8758, 0.6, 0.5972], ["O", 0.2055, 0.7441, 0.038], ["O", 0.2759, 0.3221, 0.8429], ["Ga", 0.775, 0.8275, 0.3175], ["Ga", 0.5771, 0.9643, 0.4331], ["O", 0.7681, 0.3199, 0.1798], ["Ga", 0.4851, 0.7307, 0.2908], ["O", 0.9387, 0.0348, 0.784], ["O", 0.6977, 0.0829, 0.5535], ["Zr", 0.1727, 0.9473, 0.0461], ["O", 0.5716, 0.8808, 0.9302], ["O", 0.1071, 0.9825, 0.5598], ["O", 0.0757, 0.7675, 0.5112], ["O", 0.8425, 0.8219, 0.1737], ["Ga", 0.5742, 0.1857, 0.5662], ["O", 0.9738, 0.1966, 0.1985], ["O", 0.8434, 0.8542, 0.9457], ["O", 0.085, 0.652, 0.7556], ["Ga", 0.2012, 0.8537, 0.5618], ["O", 0.8141, 0.2436, 0.7131], ["Ga", 0.037, 0.5591, 0.0881], ["Ga", 0.3252, 0.9766, 0.7773], ["O", 0.4583, 0.9535, 0.6942], ["O", 0.4852, 0.5971, 0.3872], ["O", 0.3157, 0.7516, 0.2816], ["Ga", 0.014, 0.5503, 0.8538], ["O", 0.7776, 0.0776, 0.1064], ["O", 0.68, 0.8604, 0.7398], ["O", 0.2942, 0.5949, 0.8447], ["O", 0.8267, 0.235, 0.396], ["Ga", 0.353, 0.3767, 0.1754]]}, "structure_after_r2scan": {"lattice_angstrom": [[11.865, 0.017, -0.054], [0.017, 11.403, -0.299], [-0.054, -0.299, 11.389]], "sites_fractional": [["O", 0.7016, 0.6926, 0.0008], ["O", 0.4411, 0.0767, 0.8648], ["O", 0.6113, 0.2485, 0.9588], ["O", 0.655, 0.6091, 0.5566], ["Ga", 0.0352, 0.0597, 0.2645], ["O", 0.5378, 0.6583, 0.8493], ["Ga", 0.2285, 0.2403, 0.3757], ["O", 0.48, 0.7365, 0.0982], ["Ga", 0.2556, 0.6631, 0.1536], ["O", 0.4123, 0.6638, 0.6035], ["O", 0.3337, 0.1367, 0.3058], ["O", 0.608, 0.5003, 0.0912], ["Ga", 0.9312, 0.2878, 0.82], ["O", 0.707, 0.9824, 0.3252], ["Ga", 0.6481, 0.0677, 0.1951], ["O", 0.9989, 0.438, 0.371], ["Ga", 0.6727, 0.7656, 0.8584], ["Ga", 0.9476, 0.8763, 0.8231], ["Ga", 0.1953, 0.1922, 0.8607], ["Ga", 0.9651, 0.8979, 0.5014], ["Ga", 0.6331, 0.6, 0.3999], ["O", 0.8317, 0.8079, 0.456], ["Ga", 0.9691, 0.2858, 0.3546], ["Ga", 0.7913, 0.5118, 0.7183], ["O", 0.0886, 0.8759, 0.8914], ["Ga", 0.4586, 0.2322, 0.3706], ["Ga", 0.8692, 0.9454, 0.0752], ["O", 0.2057, 0.3507, 0.2554], ["Ga", 0.4214, 0.3407, 0.7618], ["O", 0.9043, 0.2902, 0.9741], ["O", 0.3373, 0.9413, 0.1263], ["Ga", 0.9982, 0.6715, 0.6145], ["O", 0.6573, 0.7138, 0.2881], ["O", 0.0875, 0.1823, 0.3969], ["O", 0.4838, 0.0985, 0.4726], ["O", 0.3351, 0.3066, 0.4783], ["Ga", 0.5611, 0.6295, 0.007], ["Ga", 0.4338, 0.5961, 0.7457], ["O", 0.5954, 0.1961, 0.2781], ["O", 0.2208, 0.0741, 0.7447], ["O", 0.5336, 0.2402, 0.7152], ["O", 0.454, 0.4423, 0.8974], ["Ga", 0.748, 0.4771, 0.1727], ["Ga", 0.8167, 0.0804, 0.4372], ["O", 0.2429, 0.5375, 0.4339], ["O", 0.3257, 0.876, 0.4777], ["O", 0.0112, 0.9923, 0.1023], ["O", 0.5915, 0.8339, 0.5116], ["O", 0.1201, 0.4747, 0.9603], ["O", 0.8952, 0.039, 0.572], ["O", 0.6825, 0.0898, 0.7977], ["Ga", 0.1351, 0.4871, 0.3302], ["Zr", 0.2075, 0.7483, 0.853], ["O", 0.9783, 0.6483, 0.9691], ["O", 0.3241, 0.8788, 0.9122], ["O", 0.422, 0.2849, 0.0758], ["O", 0.932, 0.9861, 0.3575], ["O", 0.4404, 0.3883, 0.309], ["O", 0.925, 0.814, 0.6701], ["Zr", 0.3914, 0.4886, 0.4745], ["Ga", 0.4467, 0.8128, 0.5694], ["Ga", 0.6932, 0.3128, 0.3459], ["Zr", 0.7474, 0.7463, 0.6058], ["O", 0.4137, 0.4549, 0.6572], ["Ga", 0.4536, 0.8862, 0.0279], ["O", 0.495, 0.9038, 0.3073], ["Ga", 0.8592, 0.2198, 0.1], ["O", 0.8725, 0.5578, 0.1307], ["O", 0.164, 0.9694, 0.2487], ["O", 0.7693, 0.6666, 0.7704], ["O", 0.9277, 0.445, 0.7804], ["O", 0.1985, 0.1097, 0.9913], ["O", 0.0659, 0.224, 0.7669], ["O", 0.5843, 0.3201, 0.4719], ["Zr", 0.3255, 0.9519, 0.305], ["O", 0.1212, 0.5881, 0.2064], ["Ga", 0.0655, 0.0698, 0.692], ["Ga", 0.2868, 0.4679, 0.9358], ["Ga", 0.8466, 0.7009, 0.0427], ["Ga", 0.537, 0.3782, 0.0146], ["O", 0.7075, 0.4754, 0.3296], ["O", 0.6857, 0.423, 0.7848], ["O", 0.3221, 0.5135, 0.0956], ["Ga", 0.805, 0.0706, 0.7012], ["Ga", 0.5721, 0.9787, 0.794], ["O", 0.2483, 0.8295, 0.7041], ["Ga", 0.675, 0.2637, 0.8054], ["O", 0.5326, 0.0326, 0.0951], ["Ga", 0.4877, 0.1487, 0.0008], ["O", 0.8717, 0.5853, 0.5918], ["O", 0.1972, 0.7478, 0.0369], ["O", 0.2836, 0.3223, 0.842], ["Ga", 0.7707, 0.8239, 0.308], ["Ga", 0.582, 0.9731, 0.4377], ["O", 0.7614, 0.3187, 0.1807], ["Ga", 0.4855, 0.7395, 0.2685], ["O", 0.9407, 0.0323, 0.7895], ["O", 0.6895, 0.0803, 0.5442], ["Zr", 0.1768, 0.9516, 0.0503], ["O", 0.5722, 0.8822, 0.9214], ["O", 0.0994, 0.9747, 0.561], ["O", 0.0716, 0.7545, 0.5009], ["O", 0.8474, 0.8171, 0.1686], ["Ga", 0.5781, 0.1953, 0.5672], ["O", 0.9712, 0.2008, 0.2107], ["O", 0.8465, 0.8502, 0.9406], ["O", 0.0891, 0.6432, 0.7445], ["Ga", 0.1953, 0.8444, 0.555], ["O", 0.8161, 0.2347, 0.7234], ["Ga", 0.0271, 0.5462, 0.0844], ["Ga", 0.3332, 0.9708, 0.7801], ["O", 0.4569, 0.9314, 0.688], ["O", 0.4803, 0.6123, 0.3712], ["O", 0.3233, 0.7525, 0.2673], ["Ga", 0.0287, 0.5434, 0.8466], ["O", 0.7793, 0.0749, 0.1061], ["O", 0.688, 0.867, 0.73], ["O", 0.3017, 0.5966, 0.8428], ["O", 0.8254, 0.2378, 0.4049], ["Ga", 0.3426, 0.38, 0.1861]]}, "run_times": ["r²SCAN and HSE06 on the channel's crystal in our DFT code (8 atoms): 8 s on 16 vCPUs (Intel Xeon).", "melt, quench and vibrations of the glass with PET-MAD, 6 runs (120 atoms): 2,066 to 2,532 s each on 4 vCPUs (AMD EPYC).", "r²SCAN relaxation of the glass in our DFT code, 6 runs (120 atoms): 149 to 357 s each on 16 vCPUs (AMD EPYC, Intel Xeon).", "levels of the glass in our DFT code, once with HSE06 and twice with dielectric-dependent PBE0, 6 runs (120 atoms): 392 to 522 s each on 16 vCPUs (AMD EPYC).", "melt and quench of the insulator on the channel with PET-MAD, 10 runs (292 atoms): 1,098 to 2,072 s each on 16 vCPUs (AMD EPYC).", "r²SCAN relaxation of the stack in our DFT code, 10 runs (388 atoms): 188 to 617 s each on 16 vCPUs (AMD EPYC, Intel Xeon)."]}